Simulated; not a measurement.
{"formula": "Na6UMo4O18", "space_group": "P-1", "property": "orbital make-up of the electronic states", "method": {"name": "r²SCAN, with Löwdin's projections of the states", "program": "our DFT code", "known_error": "In our tests on 61 crystals, our DFT code and VASP agreed within 0.05 eV on a centre and 1 point on a share nine times in ten, but another choice of orbitals often changes a share by 10 to 60% of itself, and typically moves a centre by 0.1 eV, or by 0.3 for an early metal's d and 0.7 for a metal's p."}, "notes": ["Our DFT code projects the states on free atoms' orbitals, made orthogonal by Löwdin's method, and our own script averages over energy, so counts and shares are approximate.", "A shell's centre is the mean energy of the middle 80% of its filled states, over all its element's atoms, and its marks are the means around their 10% and 90% points. Its count includes its share of the bonds, so a formally empty shell has one too.", "What a shell has below the lowest energy that is counted, as in the 2s bands of N, O and F, is left out, so its count can be short.", "Energies are from the valence-band top, and states are counted down to −12 eV. A shell may have gaps between its marks, so its centre is a mean and needn't be a level. Weight in a distant band can pull a mark far out, and the centre too.", "In reality the 5f states of U are much changed by spin–orbit coupling and by correlation, which are left out, so their figures are only a rough guide.", "The shares of the highest filled and the lowest empty state are means over any states that are degenerate with them. Those within 0.3 eV can differ, since a flatter band nearby can outweigh that state.", "The rest of the states lies in shells that aren't named, such as most elements' outer s, or in no orbital, as between the atoms. Most metals' empty p shells aren't projected on, so their neighbours' counts and shares take in part of that weight.", "The d shell of U is wide enough to take in part of the neighbours' states, so its weight in the filled states can be too high.", "The remaining notes are on the crystal's structure and ground state.", "Where empty 5f levels set the gap, that in r²SCAN can be far narrower than a hybrid functional's, and we haven't tested it against measurement.", "With spin–orbit coupling a gap in r²SCAN is usually too narrow, so it needn't be nearer the real one than the gap without."], "caution": "The crystal's structure or ground state is in some doubt; see the notes after the results.", "values": {"filled_shells": {"U 6d": {"electrons_per_atom": 1.7, "centre_eV": -3.24, "lower_mark_eV": -4.2, "upper_mark_eV": -1.8}, "U 5f": {"electrons_per_atom": 2.6, "centre_eV": -1.7, "lower_mark_eV": -3.2, "upper_mark_eV": -0.3}, "Mo 4d": {"electrons_per_atom": 3.4, "centre_eV": -3.32, "lower_mark_eV": -4.0, "upper_mark_eV": -2.5}, "O 2p": {"electrons_per_atom": 4.8, "centre_eV": -1.68, "lower_mark_eV": -3.6, "upper_mark_eV": -0.2}}, "shares_within_0.3_eV_of_the_valence_band_top_percent": {"O 2p": 95, "U 5f": 2, "the rest": 2}, "shares_within_0.3_eV_of_the_conduction_band_bottom_percent": {"U 5f": 92, "O 2p": 4, "Mo 4d": 2, "the rest": 1}, "shares_of_the_highest_filled_state_percent": {"O 2p": 93, "U 5f": 4, "the rest": 3}, "shares_of_the_lowest_empty_state_percent": {"U 5f": 95, "O 2p": 3, "Mo 4d": 2, "the rest": 1}}, "structure": {"cell": {"a": 7.014, "b": 9.679, "c": 13.458, "alpha": 73.22, "beta": 87.42, "gamma": 84.43}, "sites": [["Na", "2i", 0.033, 0.0825, 0.1173], ["Na", "2i", 0.1771, 0.5238, 0.5786], ["Na", "2i", 0.2419, 0.1658, 0.3369], ["Na", "2i", 0.2686, 0.708, 0.7804], ["Na", "2i", 0.3943, 0.7514, 0.0595], ["Na", "2i", 0.4702, 0.809, 0.4562], ["U", "2i", 0.0692, 0.3202, 0.8306], ["Mo", "2i", 0.0434, 0.1458, 0.5959], ["Mo", "2i", 0.2456, 0.4086, 0.0696], ["Mo", "2i", 0.3523, 0.5029, 0.3471], ["Mo", "2i", 0.4604, 0.0131, 0.828], ["O", "2i", -0.0124, 0.1492, 0.9079], ["O", "2i", -0.0009, 0.977, 0.6817], ["O", "2i", 0.082, 0.2649, 0.6745], ["O", "2i", 0.1224, 0.2877, 0.1685], ["O", "2i", 0.1546, 0.7796, 0.4832], ["O", "2i", 0.1239, 0.588, 0.0431], ["O", "2i", 0.143, 0.4964, 0.7565], ["O", "2i", 0.1619, 0.4505, 0.4339], ["O", "2i", 0.2492, 0.6117, 0.2243], ["O", "2i", 0.2678, 0.3418, 0.9581], ["O", "2i", 0.2416, 0.121, 0.5164], ["O", "2i", 0.2961, 0.8811, 0.8787], ["O", "2i", 0.3461, 0.0227, 0.0887], ["O", "2i", 0.3618, 0.1937, 0.8229], ["O", "2i", 0.4629, -0.0045, 0.2962], ["O", "2i", 0.5015, 0.6024, 0.3952], ["O", "2i", 0.477, 0.4087, 0.1092], ["O", "2i", 0.5175, 0.6596, 0.6605]], "relaxed_in": "r²SCAN", "starting_structure": "a measured one from the Crystallography Open Database"}, "ground_state": {"method": "r²SCAN", "program": "our DFT code", "energy_above_hull_meV_per_atom": 15, "magnetic_order": "none"}, "notes_on_the_results": {"notes": ["The remaining notes are on the crystal's structure and ground state.", "The crystal's relaxation moved far from the starting structure.", "The ground state's band edges weren't searched for again with spin–orbit coupling, so its gap with that may be too wide."]}, "run_times": {"this_property": ["Our DFT code, r²SCAN single point with density of states (58 atoms, 36 k-points, 240-point k-mesh for the density of states): 11 min on 16 vCPUs (Intel Xeon)."]}}